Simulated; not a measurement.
{"formula": "Sr2Au3GaSn4", "space_group": "P-4m2", "property": "relaxed structure and formation energy", "method": {"name": "r²SCAN", "program": "dft", "known_error": "On alloys and other crystals with few anions or none in our tests, it missed measured formation enthalpies by 0.05 eV per atom and volumes by 1.5% on average. Its competing phases and elements may have used any of our builds. Put on one zero, their energies agreed within 0.13 meV per atom in nine of ten, but about one magnetic run in fifty ended in another state."}, "notes": ["A learned potential took the relaxation's first steps, and DFT finished it. No distortion of lower symmetry was looked for, except any that an order of spins or orbitals brings, so the crystal may be unstable against one.", "The values with spin–orbit coupling rest on a further run, with no atom moved. All the others leave it out.", "The hull is built from a list of measured and predicted phases of these elements, in the same method. Most of those were relaxed by a learned potential and then loosely by DFT, which in a few left the potential's cell as it was.", "In our tests the cohesive energies of 22 transition metals missed by 0.4 eV per atom on average, and a compound carries its elements' errors in proportion.", "The states at the Fermi level are averaged over about 0.1 eV.", "A label such as Au1 counts that element's sites, in the structure's order.", "The formation energy is relative to fcc Sr (ferromagnetic in r²SCAN, unlike the real metal; the moments lower that metal by about 8 meV per Sr atom), fcc Au, α-Ga and grey Sn.", "Our list of phases has no other structure of this formula, so none was compared.", "r²SCAN puts grey tin, the reference for Sn, about 0.1 eV per atom too far below white tin, the metal (against the real difference in Mehl et al., arXiv:2010.07168). So a metal's formation energy can be about 0.1 eV too high for each Sn atom, as our fit to measured intermetallics also finds, with a wide scatter. That changes its energy above the hull only where elemental Sn is a competing phase."], "structure": {"cell": {"a": 4.64, "c": 11.667}, "sites": [["Sr", "2g", 0, 0.5, 0.2453], ["Au", "1a", 0, 0, 0], ["Au", "2g", 0, 0.5, 0.6392], ["Ga", "1b", 0.5, 0.5, 0], ["Sn", "1c", 0.5, 0.5, 0.5], ["Sn", "1d", 0, 0, 0.5], ["Sn", "2g", 0, 0.5, 0.8684]], "relaxed_in": "r²SCAN", "before_relaxation": {"source": "a calculated one from the Alexandria database", "space_group": "P-4m2", "cell": {"a": 4.709, "c": 11.713}, "sites": [["Sr", "2g", 0, 0.5, 0.2435], ["Au", "1a", 0, 0, 0], ["Au", "2g", 0, 0.5, 0.639], ["Ga", "1b", 0.5, 0.5, 0], ["Sn", "1c", 0.5, 0.5, 0.5], ["Sn", "1d", 0, 0, 0.5], ["Sn", "2g", 0, 0.5, 0.8688]]}}, "values": {"formation_energy_eV_per_atom": -0.547, "energy_above_hull_meV_per_atom": 7, "cohesive_energy_eV_per_atom": 3.52, "band_gap_eV": 0.0, "states_at_fermi_level_per_eV_per_atom": 0.32, "unenhanced_sommerfeld_coefficient_mJ_per_K2_per_mol_of_atoms": 0.75, "density_g_per_cm3": 8.67, "volume_Å3_per_atom": 25.11, "magnetic_order": "none", "formation_energy_with_spin_orbit_eV_per_atom": -0.555, "band_gap_with_spin_orbit_eV": 0.0, "states_at_fermi_level_with_spin_orbit_per_eV_per_atom": 0.31, "dimensions_of_bonding": 3, "is_polar": false, "nearest_neighbours_Å": {"Au–Sn": 2.67, "Ga–Sn": 2.78, "Sr–Sn": 3.54}, "neighbours": {"Sr": "8 Sn (4 at 3.54 and 4 at 3.77 Å), 6 Au (4 at 3.55 and 2 at 3.68 Å) and 2 Ga at 3.68 Å [1 more Sn at 4.40 Å]", "Au1": "4 Sn at 2.78 Å, 4 Ga at 3.28 Å and 4 Sr at 3.68 Å", "Au2": "5 Sn (1 at 2.67 and 4 at 2.83 Å) and 4 Sr at 3.55 Å", "Ga": "4 Sn at 2.78 Å, 4 Au at 3.28 Å and 4 Sr at 3.68 Å", "Sn1 and Sn2": "4 Au at 2.83 Å, 4 Sn at 3.28 Å and 4 Sr at 3.77 Å [distorted cuboctahedron]", "Sn3": "3 Au (1 at 2.67 and 2 at 2.78 Å), 2 Ga at 2.78 Å and 4 Sr at 3.54 Å"}, "lowest_mixture_of_other_formulas": [{"formula": "SrAu2Sn2", "space_group": "P4/nmm", "share_of_atoms": 0.5, "formation_energy_eV_per_atom": -0.585, "structure_is_from": "the Materials Project"}, {"formula": "SrAuSn", "space_group": "Pnma", "share_of_atoms": 0.2, "formation_energy_eV_per_atom": -0.815, "structure_is_from": "the Materials Project"}, {"formula": "SrAuGa3", "space_group": "Cmcm", "share_of_atoms": 0.167, "formation_energy_eV_per_atom": -0.593, "structure_is_by_analogy": true}, {"formula": "Sn", "share_of_atoms": 0.133}], "energy_above_that_mixture_meV_per_atom": 7}, "notes_on_the_results": {"notes": ["No lower state came from starting with parallel spins."]}, "run_times": {"relaxation_and_ground_state": ["The learned potential PET-MAD, first guess at the structure, which DFT may not use (10 atoms): 14 s on 4 vCPUs (Intel Xeon).", "r²SCAN single point, 5 runs (10 atoms): from 14 s (128 k-points, light settings) to 33 s (384 k-points) on 4 vCPUs (AMD EPYC), summing to 1.8 min.", "r²SCAN relaxation (10 atoms, 144 k-points, 5 steps): 29 s on 4 vCPUs (AMD EPYC).", "r²SCAN single point with band energies (10 atoms, 196 k-points, bands at 101 k-points): 15 s on 16 vCPUs (AMD EPYC).", "r²SCAN single point with density of states (10 atoms, 147 k-points, 1,176-point k-mesh for the density of states): 17 s on 16 vCPUs (AMD EPYC).", "r²SCAN+SOC single point with density of states (10 atoms, 147 k-points, 1,176-point k-mesh for the density of states): 52 s on 16 vCPUs (AMD EPYC).", "Together these used 33 vCPU-minutes."]}}